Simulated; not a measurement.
{"material": "amorphous TiO₂", "defect": "O vacancy", "method": "These results are calculated by density functional theory, in the hybrid HSE06 unless a key names another functional. The film is modelled by 6 periodic cells, with no surface, which were chosen from 8 for a low energy and a wide gap. First the learned potential PET-MAD-S 1.6 quenched them from the melt at about 50 K/ps, with springs to keep hot anions from pairing. r²SCAN then aged each by keeping whichever of over 100 local disturbances lowered it, and r²SCAN+rVV10 relaxed it to zero stress. Plain r²SCAN then relaxed its atoms once more. Each site is a random O atom of a cell. The film only relaxes about the defect, and isn't melted or annealed with it. The search can move the defect by a bond or more, and to another place at each charge. Our plane-wave PAW DFT code relaxed each charge at fixed volume and spin, first in r²SCAN (500 eV) from distorted starts and from the neighbouring charges' structures, and then in HSE06 (450 eV) from the best of those, at Γ. Spin–orbit coupling and zero-point motion are left out. Charged cells have Kumagai and Oba's correction, and vertical levels that of Gake et al., both in our own code, with the film's dielectric constants from perturbation theory in r²SCAN, at Γ in one to three of its cells.", "known_error": "In our tests, mostly on vacancies, H and main-group guests in oxides and nitrides, a site's thermodynamic level in HSE06 moved by 0.05 eV in VASP at the same structures (root mean square), by 0.2 in a cell four times as large, and by 0.2 with 60% more starts, which moved a mean of six sites by 0.1. Most hardly moved, and a few by 1 eV or more. Those starts moved HSE06's vertical levels by 0.4 eV, and formation energies in both HSE06 and r²SCAN by 0.2, apart from two sites in Si₃N₄. Where we compared them, HSE06's gaps of such cells lay from about 1.5 eV under measured ones (SiO₂ and AlN) to about 1 over (Nb₂O₅), so whether a level near an edge is in a real film's gap isn't settled.", "check_against_measurements": "In HSE06, eleven vertical levels in amorphous oxides were 0.9 eV from measured absorption, photoemission and detrapping energies (root mean square), which misses our bar of 0.6, though an absorption also has the attraction that these leave out. The error in a change was 1.2 eV, against 2.1 for predicting none. HSE06's thermodynamic levels in two silicate glasses failed against redox potentials in melts: under 80% of pairs were in order, and changes were worse than predicting none. A melt compensates each charge and these cells don't, and the errors follow the defect's charge, by about 1 eV for each unit.", "definitions": "A level is the Fermi level at which two relaxed charges are equal in energy, whatever barrier lies between them. A vertical level keeps the atoms of its first charge, and has no attraction between electron and hole. Each method's edges are its own highest filled and lowest empty levels of the same cell with nothing added. They can be tail states, and they and the film's own traps can lie on the miscoordinated atoms that a fast quench leaves. U is the level at which a charge gains an electron less that at which it loses one. It is given only at sites where every carrier is on or beside the defect, so its mean needn't be the difference of the mean levels. A carrier counts as spread if under about half of it lies in a sphere of 15 atoms' volume. So small a cell can't hold a shallow, hydrogen-like state. A state with no unpaired electron is spin-restricted. Each method has its own state of each charge, which is the lowest that it found, except that one with a spread carrier has to be 0.7 eV lower to count, and one with a carrier trapped elsewhere 0.5 eV. Charges that weren't tried can be lower, as the film itself can trap further carriers. A bond is any contact within 0.45 Å of the covalent radii's sum that no third atom bridges at over 80°. Formation energies have the Fermi level at the method's own valence edge, and exchange atoms with O₂ molecules. They leave out what the glass itself gained, where undoing the defect shows a gain. That as first relaxed is of the vacancy where it was made, with no search. An atom's spin or share is that in its Voronoi cell.", "charges_tried": ["+2", "+1", "0", "−1", "−2"], "site": "12 of 12", "place_angstrom": [6.7, 5.86, 9.69], "bonds_of_the_O_that_was_there_in_r2scan": "Ti at 1.88, Ti at 1.91, Ti at 2.08 Å", "the_host_cells_atoms_by_number_of_bonds_in_r2scan": {"O": {"2": 15, "3": 45, "4": 12}, "Ti": {"5": 8, "6": 23, "7": 5}}, "structure_before_relaxing_made_from_the_r2scan_host": {"lattice_angstrom": [[10.582, -0.169, -0.152], [-0.168, 10.951, 0.12], [-0.153, 0.122, 10.548]], "positions_angstrom": {"O1": [-0.01, 3.15, 8.22], "O2": [9.37, 5.27, 8.88], "O3": [4.66, -0.02, 1.69], "O4": [3.52, 3.83, 6.7], "O5": [1.16, 2.45, 2.52], "O6": [7.96, 3.39, 7.78], "O7": [9.93, 7.89, 6.51], "O8": [0.43, 7.26, 8.75], "O9": [1.83, 9.92, 9.15], "O10": [1.32, 9.81, 6.56], "O11": [4.61, 10.17, 10.16], "O12": [5.74, 5.97, 4.16], "O13": [5.62, 3.78, 8.56], "O14": [8.03, 3.57, 0.27], "O15": [0.67, 0.61, 4.63], "O16": [9.16, 1.46, 3.09], "O17": [7.42, 1.65, 5.21], "O18": [1.47, 5.74, 0.22], "O19": [4.72, 2.76, 0.78], "O20": [10.18, -0.33, 0.87], "O21": [1.76, 2.77, 5.14], "O22": [5.36, 8.09, 8.54], "O23": [0.26, 4.29, 3.61], "O24": [9.64, 9.71, 8.53], "O25": [5.68, 10.99, 4.35], "O26": [4.63, 3.5, 3.89], "O27": [6.1, 4.71, 1.46], "O28": [6.47, 1.17, 0.17], "O29": [2.71, 4.11, 1.88], "O30": [10.23, 8.82, 3.35], "O31": [8.55, 1.42, 9.38], "O32": [7.33, 10.29, 2.22], "O33": [3.77, 10.02, 7.43], "O34": [6.11, 7.77, 0.71], "O35": [7.59, 6.44, 2.45], "O36": [2.42, 8.8, 2.45], "O37": [0.41, 1.0, 9.59], "O38": [1.6, 11.02, 2.26], "O39": [7.51, 7.66, 5.13], "O40": [1.88, 4.78, 8.23], "O41": [8.64, 7.13, 0.03], "O42": [3.81, 5.35, 9.89], "O43": [2.73, 7.62, 7.74], "O44": [9.64, 6.5, 4.27], "O45": [8.19, 5.31, 6.35], "O46": [0.36, 5.3, 6.32], "O47": [4.0, 1.53, 8.75], "O48": [7.36, 9.68, 10.12], "O49": [9.75, 5.23, 1.09], "O50": [1.84, 1.57, 7.21], "O51": [6.51, 9.68, 6.74], "O52": [2.88, 5.04, 4.55], "O53": [3.11, 10.13, 4.9], "O54": [5.56, 5.92, 6.8], "O55": [6.58, 1.99, 2.82], "O56": [8.51, 10.13, 4.84], "O57": [3.34, 1.38, 3.77], "O58": [4.65, 8.32, 5.73], "O59": [1.79, 7.45, 5.09], "O60": [7.66, 7.31, 7.89], "O61": [5.93, 3.48, 5.94], "O62": [0.57, 8.12, 0.8], "O63": [5.29, 8.68, 2.81], "O64": [2.96, 7.82, 10.3], "O65": [0.15, 3.09, 0.41], "O66": [2.66, 1.29, 0.13], "O67": [7.97, 4.11, 4.16], "O68": [9.87, 2.75, 5.64], "O69": [4.68, 1.25, 6.09], "O70": [1.31, 6.26, 2.64], "O71": [4.0, 6.35, 1.9], "Ti72": [6.78, 5.05, 8.0], "Ti73": [7.83, 5.43, 0.76], "Ti74": [2.17, 0.76, 5.47], "Ti75": [6.95, 7.91, 9.56], "Ti76": [10.16, 6.58, 10.28], "Ti77": [2.37, 7.3, 1.41], "Ti78": [5.65, 1.98, 4.56], "Ti79": [6.58, 2.72, 1.18], "Ti80": [0.74, 4.36, 1.75], "Ti81": [4.63, 4.91, 5.28], "Ti82": [11.09, 9.3, 1.92], "Ti83": [7.84, 5.87, 4.22], "Ti84": [0.95, 1.36, 0.87], "Ti85": [4.27, 4.63, 0.94], "Ti86": [-0.04, 2.32, 4.13], "Ti87": [3.79, 9.01, 8.99], "Ti88": [0.86, 6.01, 4.39], "Ti89": [5.02, 10.27, 5.98], "Ti90": [7.78, 0.33, 3.63], "Ti91": [4.69, 2.73, 7.41], "Ti92": [8.13, 3.26, 5.85], "Ti93": [9.2, 3.14, 9.23], "Ti94": [3.24, 10.59, 3.04], "Ti95": [9.7, 6.07, 7.18], "Ti96": [6.29, 7.83, 6.63], "Ti97": [2.78, 3.29, 3.62], "Ti98": [9.21, 8.47, 4.88], "Ti99": [4.68, 1.02, -0.04], "Ti100": [2.35, 6.23, 9.11], "Ti101": [1.21, 3.59, 6.98], "Ti102": [0.48, 9.05, 8.02], "Ti103": [9.09, -0.21, 9.76], "Ti104": [2.06, 0.79, 8.9], "Ti105": [2.75, 8.54, 6.1], "Ti106": [5.65, 6.99, 2.47], "Ti107": [5.99, 9.63, 1.24]}}, "gap_in_hse06_ev": 4.19, "gap_in_r2scan_ev": 2.93, "levels": [{"charges": "+2/+1", "above_valence_edge_in_hse06_ev": 3.43, "below_conduction_edge_in_hse06_ev": 0.75, "above_valence_edge_in_r2scan_ev": 2.93}, {"charges": "+1/0", "above_valence_edge_in_hse06_ev": 3.7, "below_conduction_edge_in_hse06_ev": 0.49, "above_valence_edge_in_r2scan_ev": 2.73}, {"charges": "0/−1", "above_valence_edge_in_hse06_ev": 3.91, "below_conduction_edge_in_hse06_ev": 0.28, "above_valence_edge_in_r2scan_ev": 2.85, "notes_on_hse06": ["Here neither charge is the lowest anywhere in the gap."]}, {"charges": "−1/−2", "above_valence_edge_in_hse06_ev": 3.37, "below_conduction_edge_in_hse06_ev": 0.81, "above_valence_edge_in_r2scan_ev": 2.92, "notes_on_hse06": ["Here a carrier lies mainly on the film's atoms beyond the defect's first neighbours at charge −2, in a trap that the film has anyway or that the defect made, or the defect has moved."]}, {"charges": "0/−2", "above_valence_edge_in_hse06_ev": 3.64, "below_conduction_edge_in_hse06_ev": 0.54, "above_valence_edge_in_r2scan_ev": 2.89, "notes_on_hse06": ["Here a carrier lies mainly on the film's atoms beyond the defect's first neighbours at charge −2, in a trap that the film has anyway or that the defect made, or the defect has moved."]}, {"charges": "+1/−2", "above_valence_edge_in_hse06_ev": 3.66, "below_conduction_edge_in_hse06_ev": 0.52, "above_valence_edge_in_r2scan_ev": 2.83, "notes_on_hse06": ["Here a carrier lies mainly on the film's atoms beyond the defect's first neighbours at charge −2, in a trap that the film has anyway or that the defect made, or the defect has moved."]}], "vertical_levels": [{"from_charge": "+1", "to_charge": "+2", "above_valence_edge_in_hse06_ev": 2.29, "below_conduction_edge_in_hse06_ev": 1.9}, {"from_charge": "0", "to_charge": "+1", "above_valence_edge_in_hse06_ev": 2.62, "below_conduction_edge_in_hse06_ev": 1.57}, {"from_charge": "−1", "to_charge": "0", "above_valence_edge_in_hse06_ev": 2.96, "below_conduction_edge_in_hse06_ev": 1.23}], "u_by_charge_in_hse06_ev": {"+1": 0.27, "0": 0.21}, "neutral_formation_energy_as_first_relaxed_in_hse06_ev": 4.47, "neutral_formation_energy_as_first_relaxed_in_r2scan_ev": 4.56, "states_in_hse06": [{"charge": "+2", "unpaired_electrons": 0, "lowest_of_the_charges_tried_at_fermi_levels": "below 3.43 eV", "formation_energy_in_hse06_ev": -3.13, "formation_energy_in_r2scan_ev": -1.09, "correction_included_in_hse06_ev": -0.01, "unpaired_electrons_tried_in_either_method": [0], "starts": {"HSE06": 3, "r²SCAN": 9}, "largest_force_ev_per_angstrom": 0.016, "relaxed_positions_of_atoms_that_moved_over_0.15_angstrom": {"O13": [5.68, 3.98, 8.6], "O24": [9.75, 9.87, 8.33], "O26": [4.64, 3.4, 4.0], "O27": [6.08, 4.91, 1.34], "O38": [1.45, 11.0, 2.29], "O41": [8.34, 6.7, -0.11], "O48": [7.58, 9.58, 9.83], "O54": [5.37, 5.97, 6.63], "O60": [7.25, 6.82, 8.07], "O61": [6.06, 3.63, 6.08], "O62": [0.37, 8.04, 0.79], "O69": [4.87, 1.31, 6.17], "Ti72": [6.7, 5.0, 7.58], "Ti73": [7.99, 5.39, 1.07], "Ti75": [6.83, 8.01, 9.64], "Ti94": [3.07, 10.59, 3.05], "Ti103": [9.18, -0.14, 9.62], "Ti107": [5.78, 9.61, 1.47]}}, {"charge": "+1", "unpaired_electrons": 1, "carriers": "on or beside the defect", "lowest_of_the_charges_tried_at_fermi_levels": "above 3.43 eV and below 3.66 eV", "formation_energy_in_hse06_ev": 0.3, "formation_energy_in_r2scan_ev": 1.84, "correction_included_in_hse06_ev": -0.04, "atoms_with_most_spin": [{"atom": "Ti73", "spin": 0.8, "from_where_the_vacancy_was_made_angstrom": 2.2, "bonds": "O at 1.95, O at 1.96, O at 1.96, O at 1.96, O at 2.01 Å"}], "other_minima": [{"uncorrected_energy_over_this_in_hse06_ev": 0.22, "unpaired_electrons": 1}, {"uncorrected_energy_over_this_in_hse06_ev": 0.42, "unpaired_electrons": 1}], "unpaired_electrons_tried_in_either_method": [1], "starts": {"HSE06": 4, "r²SCAN": 17}, "largest_force_ev_per_angstrom": 0.036, "relaxed_positions_of_atoms_that_moved_over_0.15_angstrom": {"O13": [5.69, 3.97, 8.6], "O24": [9.74, 9.78, 8.41], "O26": [4.64, 3.4, 4.01], "O27": [6.05, 4.83, 1.39], "O35": [7.56, 6.55, 2.55], "O41": [8.49, 6.93, -0.1], "O48": [7.5, 9.66, 9.89], "O54": [5.38, 5.97, 6.64], "O60": [7.26, 6.81, 8.1], "O61": [6.06, 3.62, 6.07], "O69": [4.88, 1.31, 6.17], "Ti72": [6.71, 5.01, 7.59], "Ti73": [7.93, 5.41, 1.0], "Ti75": [6.89, 8.02, 9.67], "Ti103": [9.18, -0.15, 9.66], "Ti107": [5.8, 9.61, 1.43]}}, {"charge": "0", "unpaired_electrons": 2, "carriers": "on or beside the defect", "formation_energy_in_hse06_ev": 4.0, "formation_energy_in_r2scan_ev": 4.57, "atoms_with_most_spin": [{"atom": "Ti72", "spin": 0.84, "from_where_the_vacancy_was_made_angstrom": 2.1, "bonds": "O at 1.90, O at 2.00, O at 2.06, O at 2.06, O at 2.09, O at 2.62, O at 2.68 Å"}, {"atom": "Ti73", "spin": 0.8, "from_where_the_vacancy_was_made_angstrom": 2.2, "bonds": "O at 1.95, O at 1.96, O at 1.96, O at 1.97, O at 2.00 Å"}], "other_minima": [{"uncorrected_energy_over_this_in_hse06_ev": -0.2, "unpaired_electrons": 2, "carriers": "some trapped elsewhere in the film"}, {"uncorrected_energy_over_this_in_hse06_ev": 0.47, "unpaired_electrons": 0}], "unpaired_electrons_tried_in_either_method": [0, 2], "starts": {"HSE06": 4, "r²SCAN": 24}, "largest_force_ev_per_angstrom": 0.023, "relaxed_positions_of_atoms_that_moved_over_0.15_angstrom": {"O24": [9.75, 9.77, 8.41], "O27": [6.04, 4.84, 1.39], "O41": [8.48, 6.94, -0.09], "O48": [7.51, 9.7, 9.9], "O60": [7.4, 7.03, 8.05], "Ti72": [6.9, 5.05, 7.81], "Ti73": [7.92, 5.4, 1.0], "Ti75": [6.91, 8.06, 9.64], "Ti103": [9.2, -0.14, 9.65], "Ti107": [5.81, 9.6, 1.44]}}, {"charge": "−1", "unpaired_electrons": 3, "carriers": "on or beside the defect", "formation_energy_in_hse06_ev": 7.91, "formation_energy_in_r2scan_ev": 7.42, "correction_included_in_hse06_ev": 0.08, "atoms_with_most_spin": [{"atom": "Ti72", "spin": 0.84, "from_where_the_vacancy_was_made_angstrom": 2.1, "bonds": "O at 1.91, O at 1.98, O at 2.01, O at 2.07, O at 2.09, O at 2.51 Å"}, {"atom": "Ti73", "spin": 0.82, "from_where_the_vacancy_was_made_angstrom": 2.2, "bonds": "O at 1.95, O at 1.95, O at 1.97, O at 1.99, O at 1.99 Å"}, {"atom": "Ti75", "spin": 0.78, "from_where_the_vacancy_was_made_angstrom": 2.2, "bonds": "O at 1.87, O at 1.97, O at 1.98, O at 1.99, O at 1.99 Å"}], "other_minima": [{"uncorrected_energy_over_this_in_hse06_ev": -0.45, "unpaired_electrons": 1, "carriers": "some trapped elsewhere in the film"}, {"uncorrected_energy_over_this_in_hse06_ev": -0.45, "unpaired_electrons": 3, "carriers": "some trapped elsewhere in the film"}, {"uncorrected_energy_over_this_in_hse06_ev": -0.4, "unpaired_electrons": 1, "carriers": "some trapped elsewhere in the film"}, {"uncorrected_energy_over_this_in_hse06_ev": -0.4, "unpaired_electrons": 3, "carriers": "some trapped elsewhere in the film"}], "unpaired_electrons_tried_in_either_method": [1, 3], "starts": {"HSE06": 8, "r²SCAN": 24}, "largest_force_ev_per_angstrom": 0.025, "relaxed_positions_of_atoms_that_moved_over_0.15_angstrom": {"O35": [7.56, 6.57, 2.54], "O41": [8.52, 6.92, -0.07], "O54": [5.46, 5.94, 6.65], "O60": [7.38, 6.95, 8.01], "Ti72": [6.85, 5.03, 7.73], "Ti73": [7.93, 5.41, 1.0], "Ti75": [6.93, 8.07, 9.6], "Ti96": [6.17, 7.78, 6.77]}}, {"charge": "−2", "unpaired_electrons": 4, "carriers": "some trapped elsewhere in the film", "lowest_of_the_charges_tried_at_fermi_levels": "above 3.66 eV", "formation_energy_in_hse06_ev": 11.28, "formation_energy_in_r2scan_ev": 10.35, "correction_included_in_hse06_ev": 0.22, "atoms_with_most_spin": [{"atom": "Ti101", "spin": 0.82, "from_where_the_vacancy_was_made_angstrom": 6.5, "bonds": "O at 1.92, O at 1.98, O at 2.05, O at 2.10, O at 2.16, O at 2.17, O at 2.39 Å"}, {"atom": "Ti107", "spin": 0.8, "from_where_the_vacancy_was_made_angstrom": 4.7, "bonds": "O at 1.84, O at 1.99, O at 2.02, O at 2.03, O at 2.13, O at 2.69 Å"}, {"atom": "Ti76", "spin": 0.77, "from_where_the_vacancy_was_made_angstrom": 3.5, "bonds": "O at 1.97, O at 2.00, O at 2.00, O at 2.02, O at 2.04, O at 2.04 Å"}, {"atom": "Ti96", "spin": 0.76, "from_where_the_vacancy_was_made_angstrom": 3.5, "bonds": "O at 1.94, O at 1.99, O at 2.04, O at 2.04, O at 2.10, O at 2.10 Å"}], "other_minima": [{"uncorrected_energy_over_this_in_hse06_ev": 0.0, "unpaired_electrons": 2}, {"uncorrected_energy_over_this_in_hse06_ev": 0.16, "unpaired_electrons": 4}, {"uncorrected_energy_over_this_in_hse06_ev": 0.16, "unpaired_electrons": 2}, {"uncorrected_energy_over_this_in_hse06_ev": 1.38, "unpaired_electrons": 0}], "unpaired_electrons_tried_in_either_method": [0, 2, 4], "starts": {"HSE06": 5, "r²SCAN": 24}, "largest_force_ev_per_angstrom": 0.019, "relaxed_positions_of_atoms_that_moved_over_0.15_angstrom": {"O2": [9.49, 5.15, 8.88], "O3": [4.52, 0.08, 1.72], "O12": [5.57, 5.97, 4.11], "O22": [5.24, 8.1, 8.62], "O24": [9.75, 9.83, 8.33], "O35": [7.53, 6.55, 2.59], "O41": [8.23, 6.65, -0.03], "O48": [7.6, 9.53, 9.86], "O49": [9.78, 5.18, 1.36], "O54": [5.36, 5.92, 6.67], "O60": [7.23, 6.7, 8.19], "O61": [6.01, 3.63, 6.03], "O62": [0.39, 8.04, 0.86], "O63": [5.03, 8.68, 2.89], "O69": [4.87, 1.3, 6.16], "Ti72": [6.7, 4.96, 7.59], "Ti73": [7.97, 5.35, 1.17], "Ti75": [6.8, 7.96, 9.68], "Ti76": [10.07, 6.4, 10.29], "Ti83": [7.99, 5.94, 4.31], "Ti88": [1.01, 5.96, 4.4], "Ti92": [8.26, 3.3, 5.78], "Ti93": [9.3, 3.14, 9.12], "Ti95": [9.87, 6.02, 7.22], "Ti96": [6.2, 7.77, 6.79], "Ti101": [1.36, 3.53, 6.9], "Ti103": [9.18, -0.17, 9.62], "Ti107": [5.82, 9.71, 1.39]}}]}